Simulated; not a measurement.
{"formula": "Bi3AsO7", "space_group": "C222_1", "property": "effective masses", "method": {"name": "r²SCAN without spin–orbit coupling or phonons, as the bare bands' conductivity masses, averaged over each edge's carriers at 300 K", "program": "The DFT code and BoltzTraP2 26.3.1", "known_error": "Without spin–orbit coupling, masses in compounds of Tl, Pb, Bi, Po or At can be far off, and in our tests on two lead chalcogenides were about four times the measured ones or more."}, "notes": ["A carrier's mass is the harmonic mean over directions.", "The distance to the next band is the least at one k-point, among the states within 0.1 eV of the edge.", "Spin–orbit coupling on its heavy atoms can change the masses markedly.", "Coordinates of k are in the reciprocal axes of the conventional cell.", "The remaining notes are on the crystal's structure and ground state.", "With spin–orbit coupling a gap in r²SCAN is usually too narrow, so it needn't be nearer the real one than the gap without."], "values": {"electron_mass_mₑ": 0.53, "electron_masses_by_direction_mₑ": {"along c": 0.34, "along b": 0.66, "along a": 0.84}, "electron_density_of_states_mass_mₑ": 0.54, "effective_density_of_conduction_states_at_300_K_per_cm3": 1e+19, "conduction_bottom_at": "zone-boundary point k = (0, 1, 0)", "distance_to_the_next_conduction_band_eV": 0.52, "hole_mass_mₑ": 1.5, "hole_masses_by_direction_mₑ": {"along a": 1.1, "along b": 1.2, "along c": 5.0}, "hole_density_of_states_mass_mₑ": 3.0, "effective_density_of_valence_states_at_300_K_per_cm3": 1.3e+20, "valence_top_at": "near k = (0, 0.33, 0)", "distance_to_the_next_valence_band_eV": 0.0}, "structure": {"cell": {"a": 7.668, "b": 10.737, "c": 7.44}, "sites": [["Bi", "4a", 0.0446, 0, 0], ["Bi", "8c", 0.2356, 0.264, 0.76], ["As", "4a", 0.5025, 0, 0], ["O", "4b", 0, 0.1322, 0.25], ["O", "4b", 0, 0.5514, 0.25], ["O", "4b", 0, 0.8634, 0.25], ["O", "8c", 0.1596, 0.3779, 0.0361], ["O", "8c", 0.1859, 0.387, 0.4686]], "relaxed_in": "r²SCAN", "starting_structure": "a calculated one from the Alexandria database"}, "ground_state": {"method": "r²SCAN", "program": "dft", "energy_above_hull_meV_per_atom": 121, "magnetic_order": "none"}, "notes_on_the_results": {"notes": ["The remaining notes are on the crystal's structure and ground state.", "Another structure of this formula, one built by analogy with a form of Bi₃SbO₇, in space group P-1, lies 58 meV per atom below the crystal.", "Without spin–orbit coupling, a wide gap in r²SCAN of an oxide of Bi is typically within about 10% of the measured edge of absorption."]}, "run_times": {"this_property": ["r²SCAN single point with band energies, 6 runs (22 atoms, 36 k-points): from 7 s (bands at 42 k-points) to 73 s (bands at 242 k-points) on 16 vCPUs, summing to 5.5 min.", "r²SCAN single point with band energies (22 atoms, 36 k-points, bands at 1 k-point): 18 s on 4 vCPUs (Intel Xeon).", "BoltzTraP2, band interpolation and Boltzmann transport (22 atoms, 4 bands, 632 irreducible k-points): 18 s on 4 vCPUs (AMD EPYC).", "Together these used 91 vCPU-minutes."]}}